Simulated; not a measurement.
{"formula": "BaAg4Al4", "space_group": "P4_2/nmc", "property": "electric field gradients and quadrupole couplings", "method": {"name": "r²SCAN", "program": "dft", "known_error": "In our tests on 74 crystals, 83 quadrupole couplings of various elements lay typically 10% from the measured ones, and within 25% four times in five, though small ones can be far off."}, "notes": ["The gradients are for atoms at rest. Vzz is the tensor's principal value of largest size. A coupling is the size of eQVzz/h, for the isotope's tabulated quadrupole moment Q (Stone, IAEA, INDC(NDS)-0833, 2021)."], "caution": "Some of these results are doubtful; see the notes after them.", "structure": {"origin_choice": 2, "cell": {"a": 6.314, "c": 9.214}, "sites": [["Ba", "2a", 0.75, 0.25, 0.75], ["Ag", "8g", 0.25, 0.0343, 0.5569], ["Al", "8g", 0.25, 0.0186, 0.8458]], "relaxed_in": "r²SCAN", "starting_structure": "a calculated one from the Alexandria database"}, "values": {"sites": {"Ba": {"Vzz_1e21_V_per_m2": -1.04, "asymmetry": 0.0, "isotope": "137Ba", "quadrupole_coupling_size_MHz": 5.94, "highest_NQR_line_MHz": 2.97}, "Ag": {"Vzz_1e21_V_per_m2": -4.97, "asymmetry": 0.68}, "Al": {"Vzz_1e21_V_per_m2": 0.85, "asymmetry": 0.11, "Vzz_axis": "at right angles to c (towards a neighbouring Al)", "isotope": "27Al", "quadrupole_coupling_size_MHz": 3.01, "highest_NQR_line_MHz": 0.9}}}, "ground_state": {"method": "r²SCAN", "program": "dft", "energy_above_hull_meV_per_atom": 45, "magnetic_order": "none"}, "notes_on_the_results": {"notes": ["Among the atoms of Al, Vzz lies along 4 different directions.", "By Löwdin's projections, Al's p orbital along the axis of Vzz holds 0.75 electrons, and the two across it 0.86 each on average. These counts move charge from anions to cations, so they compare only between sites with like neighbours, and to about 0.03 electron. In our tests an imbalance of under 0.2 electron followed the gradient poorly.", "At Ba and Ag, a coarser mesh of k-points may change the gradient by up to a quarter, or by 0.04 × 10²¹ V/m² where it is small."]}, "run_times": {"this_property": ["r²SCAN single point with electric field gradients, 2 runs (18 atoms): 9 s (256 k-points) and 13 s (490 k-points) on 16 vCPUs (AMD EPYC).", "r²SCAN single point (18 atoms, 256 k-points): 18 s on 16 vCPUs (AMD EPYC).", "Together these used 11 vCPU-minutes."]}}